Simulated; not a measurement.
{"formula": "Nd2CuO4", "space_group": "I4/mmm", "property": "the electronic and static permittivities, Born charges and optical vibrations at Γ", "method": {"name": "the dielectric response, starting from the crystal as relaxed in r²SCANh", "program": "our DFT code", "run_in": "r²SCAN, with HSE06's ε∞", "as_run": ["A magnet's response isn't set up here in r²SCANh, so the crystal was relaxed again in r²SCAN. Its cell is then 0.5% larger, and its gap on the k-mesh is 0.37 eV."], "in_general": "Perturbation theory gives the electronic permittivity and, except in most magnets, the Born charges. Where it can't take the ground state's functional, another stands in. Harmonic vibrations give the ions' part. Against measurements, r²SCAN's electronic permittivity was typically 5% off (HSE06's 2%), at worst 31% high or 66% low, and the top frequency 3%. Across 120 crystals, r²SCAN's static permittivity was typically 4% off below 20, and 21% above. Our DFT code gives the electrons' response and force constants. A repeat uses VASP. Our own scripts take slopes where runs give only forces or Berry phases, impose symmetry and sum rules, find the modes, and apply Gonze and Lee's formulas.", "caveats": ["Our DFT code calculated the vibrations at Γ and the Born charges in r²SCAN, from the forces and the Berry phases with atoms moved, for the relaxed crystal, in its magnetic order and averaged over that order's domains. Perturbation theory here doesn't take that functional with spin, so the electronic permittivity is HSE06's, on the same structure. In our tests HSE06's electronic permittivity was 5% below the measured one in MnO, and 7 to 25% below PBEsol+U's in four oxides.", "Our PAW files hold the 4f electrons of Nd in the core, as those of a trivalent ion, so its 4f moments and levels are left out unless a method treats that shell by name."]}, "notes": ["A magnet's response isn't set up here in r²SCANh, so the crystal was relaxed again in r²SCAN. Its cell is then 0.5% larger, and its gap on the k-mesh is 0.37 eV.", "Our DFT code calculated the vibrations at Γ and the Born charges in r²SCAN, from the forces and the Berry phases with atoms moved, for the relaxed crystal, in its magnetic order and averaged over that order's domains. Perturbation theory here doesn't take that functional with spin, so the electronic permittivity is HSE06's, on the same structure. In our tests HSE06's electronic permittivity was 5% below the measured one in MnO, and 7 to 25% below PBEsol+U's in four oxides."], "structure": {"cell": {"a": 3.944, "c": 12.234}, "sites": [["Nd", "4e", 0, 0, 0.3512], ["Cu", "2a", 0, 0, 0], ["O", "4c", 0, 0.5, 0], ["O", "4d", 0, 0.5, 0.25]], "relaxed_in": "r²SCANh", "starting_structure": "a measured one from the Crystallography Open Database"}, "values": {"electronic_permittivity": "4.72 (in HSE06, on the structure from r²SCAN)", "static_permittivity": 16.3, "refractive_index": "2.172 (in HSE06, on the structure from r²SCAN)", "birefringence": "0.268 (in HSE06, on the structure from r²SCAN)", "lowest_optical_vibration_at_Γ_in_cm⁻¹": "123 (in r²SCAN)", "highest_vibration_at_Γ_without_the_longitudinal_shift_in_cm⁻¹": "513 (in r²SCAN)", "highest_vibration_at_Γ_with_the_longitudinal_shift_in_cm⁻¹": 623}, "notes_on_the_results": {"notes": ["Electronic permittivity ε∞, with the ions held: 5.09 in the plane of a and b and 3.96 along c, with a mean of 4.72. Well below the gap and above the vibrations, the mean gives a refractive index of 2.172, and the birefringence is 0.268, with the lower index for a field along c.", "Born charges in e, as means over directions: Nd +4.00, Cu +2.03 (principal values +0.52, +2.79 and +2.79), O1 −2.39 (principal values −3.24, −2.06 and −1.87), O2 −2.63 (principal values −2.80, −2.80 and −2.29).", "Static permittivity, with the ions free and the cell held: 17.9 in the plane of a and b and 13.0 along c, with a mean of 16.3. Of the 11.6 that the ions add to the mean, 4.28 comes from the vibration at 292 cm⁻¹ (kinetic energy 80% O and 18% Cu), 2.31 from that at 273 cm⁻¹ (84% O) and 2.23 from that at 123 cm⁻¹ (53% Cu, 26% O and 22% Nd). The polar vibrations' mean frequency, weighted by what each adds and taken over inverse squares, is 206 cm⁻¹.", "Optical vibrations at Γ, without the longitudinal shift, in cm⁻¹: 123* (×2), 124 (×2), 135*, 231, 273, 273*, 292* (×2), 347, 364* (×2), 488* (×2), 511*, 513 (×2). Those marked * are infrared-active. The lowest one's kinetic energy is 53% Cu, 26% O and 22% Nd, and the highest one's 99% O. With the field that a long polar wave brings, the highest frequency in any direction is 623 cm⁻¹, and that vibration's kinetic energy is 85% O.", "For comparison, the crystal was relaxed again and calculated wholly in PBEsol, with a U of 7 eV on Cu. Its volume there is 1.4% smaller. That gives a mean electronic permittivity of 6.92 and a static one of 19.1, with the lowest vibration at 122 cm⁻¹."]}, "run_times": {"this_calculation": ["Our DFT code, r²SCAN single point (14 atoms, 48 k-points, spin-polarised): 23 s on 4 vCPUs (AMD EPYC).", "Our DFT code, r²SCAN single point, 2 runs (14 atoms, spin-polarised): 15 s (200 k-points) and 26 s (256 k-points) on 16 vCPUs (AMD EPYC).", "Our DFT code, r²SCAN relaxation (14 atoms, 120 k-points, spin-polarised, 6 steps): 46 s on 16 vCPUs (AMD EPYC).", "Our DFT code, r²SCAN single point with band energies, 3 runs (14 atoms, 200 k-points, spin-polarised): from 15 s (bands at 68 k-points) to 24 s (bands at 54 k-points) on 16 vCPUs, summing to 59 s.", "Our DFT code, r²SCAN finite-difference Γ-point phonons with their ground state (14 atoms, 128 k-points, spin-polarised): 5.2 min on 16 vCPUs (AMD EPYC).", "Our DFT code, r²SCAN single point with Berry-phase polarisation, 10 runs (14 atoms, 7×7×7 k-mesh, spin-polarised): 51 s to 2.4 min each on 16 vCPUs, summing to 14 min.", "Our DFT code, HSE06 single point (14 atoms, 48 k-points, spin-polarised): 1.9 min on 16 vCPUs (AMD EPYC).", "Our DFT code, HSE06 DFPT permittivity and Born charges with their ground state (14 atoms, 48 k-points, spin-polarised): 7.2 min on 32 vCPUs (AMD EPYC).", "Our DFT code, PBEsol+U single point, 6 runs (14 atoms, spin-polarised): from 6 s (36 k-points, light settings) to 20 s (256 k-points) on 4 vCPUs (AMD EPYC), summing to 65 s.", "Our DFT code, PBEsol+U search for the lowest filling of the orbitals, 2 runs (14 atoms, 3×3×3 k-mesh, spin-polarised, light settings): 5 to 7 s each on 4 vCPUs (AMD EPYC).", "Our DFT code, PBEsol+U relaxation (14 atoms, 120 k-points, spin-polarised, 6 steps): 16 s on 16 vCPUs (AMD EPYC).", "Our DFT code, PBEsol+U single point with band energies, 3 runs (14 atoms, 200 k-points, spin-polarised): from 5 s (bands at 33 k-points) to 9 s (bands at 128 k-points) on 16 vCPUs (AMD EPYC), summing to 19 s.", "Our DFT code, PBEsol+U DFPT Γ-point phonons, permittivity and Born charges with their ground state (14 atoms, 200 k-points, 800-point k-mesh for the field's response in a reduced basis, spin-polarised): 8.5 min on 16 vCPUs (AMD EPYC).", "Together these used 13 vCPU-hours."]}}